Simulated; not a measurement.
{"subject": "A step of wet etching: the Si–Si bond of Si(NH₂)₃–SiH₃, attacked in water by HF, with 3 further water molecules", "context": "The cluster is a free molecule that stands for one site of silicon-rich nitride, with no lattice to hold it. The etchant is met in dilute HF. Clusters and etchants are crossed systematically, so this needn't be a workable etch, and one step's rate isn't a film's etch rate.", "cluster_smiles": "N[Si:1](N)(N)[SiH3:2]", "etchant_smiles": "[FH:3]", "numbered_atoms": "1 is the centre, 2 leaves it, and 3 or an atom like it attacks. Protons on N, O, S and halogens are free to move, so the names are of the starting forms.", "total_charge": 0, "method": {"search": "A learned potential (OrbMol-v2), with a correction for the solvent that we fitted to DFT, searched at random for the complexes, intermediates and saddles, with protons passing directly or by way of the other molecules. It kept only paths on which the named etchant breaks the named bond, though a water may bind the centre too, and which leave the cluster's other bonds whole. So an attack by another of the molecules, on another bond or on a capping group may be faster. Most of that search ran on a quicker network that we taught to copy the potential, which then refined the lowest. All structures are closed shells, so no path by way of radicals, or of the solid's own electrons and holes, was searched.", "structures_and_vibrations": "B3LYP-D4 in PySCF, in a C-PCM continuum of water with SMD's radii (but at least 2 Å for metals), then converged the lowest candidates, followed each saddle downhill to both its ends by relaxations in short steps, and gave the vibrations, by differences of its forces. Its basis is def2-SVP on H to F, and def2-TZVP on heavier atoms without the main groups' f functions, with diffuse functions on N, chalcogens and halogens. Every structure, vibration and energy here is from DFT or beyond. ", "energies": "Final energies are single points by PySCF, in the def2-TZVPD basis with density fitting, in SMD's continuum of water at 25 °C, with SMD18's radii for Br and I and at least 2 Å for each metal. Elements past Kr have def2's scalar-relativistic core potentials, and there is no other relativity, no spin–orbit coupling and no counterpoise correction. The second continuum is C-PCM, with 1.2 times the van der Waals radii (1.32 Å for H, and at least 2.4 Å for metals) and no surface tensions. The values in a vacuum are on the same structures. There most ions with two or more negative charges don't bind their last electrons, which only the basis holds in. CCSD(T) is a composite estimate of its basis limit in a vacuum, with ωB97M-V's solvation energy added: Hartree–Fock in quadruple zeta, MP2's correlation extrapolated from triple and quadruple zeta (both by PySCF), and Psi4's DLPNO-CCSD(T) less its local MP2 in triple zeta, with its normal cut-offs, but for a tight one on pairs and looser ones on triples. The bases are jun-cc-pV(n+d)Z for H, B to F and Al to Cl, cc-pwCVnZ for the d block, and aug-cc-pwCVnZ less its highest diffuse shell for the heavier p block, with core potentials from Cu on. The d block's outer cores and the heavier p block's d shells are correlated, and other cores are frozen. On 14 small reactions of ours, the local approximation was 0.014 eV (0.6% of their mean size) from canonical CCSD(T) on average, and at most 0.04 eV (3%), and bound every complex a little too weakly.", "charges_and_bond_orders": "Charges, Wiberg's bond orders (both in intrinsic atomic orbitals) and frontier levels are ωB97M-V's in SMD. Atoms are numbered by their lines in that point's own structure, and angles are in degrees.", "free_energies": "A free energy adds to each method's energy the zero-point and thermal terms of a rigid rotor and harmonic oscillator, with Grimme's free-rotor entropy for soft modes, at 1 mol/L. Each state is the lowest arrangement that was found for it, with no symmetry number or entropy of conformers, so values are for one bond. Changes of conformer and of hydrogen bonds, the moves of protons away from an intermediate's centre or within the reactants' and products' complexes, and a metal's uptake of water are all taken to be fast.", "barriers_and_rates": "The barrier is the largest rise in free energy along the path, from the separate reactants, their complex, or any intermediate that is reached before that rise's top. B3LYP-D4, with estimated thermal terms, judges which minima off the path are so reached. But where such a minimum seemed deep enough to raise the barrier, and its way in lay within about 30 kJ/mol of that top, ωB97M-V at 25 °C settles it for all methods. Every method's barrier is along the path that is lowest by ωB97M-V, which needn't be its own lowest. Rates are Eyring's, with no tunnelling or recrossing. The continuum is that of pure water at 25 °C at every temperature, which is a rough stand-in for a hot or concentrated bath, and its own entropy is counted in the energy. Bringing molecules together costs a gas's entropy here, so a barrier from the separate reactants probably grows too fast with temperature, by roughly 15 kJ/mol in 100 K, and these rates give no reliable activation energy."}, "known_errors": "These calculations missed their check against measurements, in every method. On 31 measured rates of molecules in water, ωB97M-V's barriers are 13 kJ/mol (17%) off on average, which is over a hundredfold in rate. It orders 49 of 53 clearly different pairs of molecules' rates rightly, but its differences are about as far off as the measured ones are large. Against 19 etch rates of Si, Ge and their compounds, each taken as one site's barrier, it's 27 kJ/mol (30%) off, and orders only 16 of 21 clear pairs rightly, so it doesn't predict selectivities. Its 22 activation energies are 30 kJ/mol (51%) too low on average. No molecule tested an oxidation, fluoride's attack on Si, or any bond of Si or Ge but Si–O, and nothing tested HfO₂, ZrO₂, a low-k film or any III–V compound but AlN. For Si–Si and Si–H bonds, ωB97M-V's barriers are 4 kJ/mol (5%) off on average against five etch rates of silicon, in baths with no oxidant. In our own tests, three new searches in place of the one, with an earlier and less thorough way of following them up, moved 102 barriers by 4 kJ/mol (6%) on average, 13 of them by over 10, and by at most 26. Converging and vibrating the structures again in a triple-zeta basis on every atom moved 21 smaller cases' barriers by 1.2 kJ/mol (1.4%) on average, and by at most 4. The forces leave out the grid's response. Adding it, on a finer grid, moved 34 structures' free energies by 0.3 kJ/mol on average (0.4% of a typical barrier), and by at most 3.", "separate_reactants": {"about": "The zero of every level is the cluster alone at 1 mol/L, and the etchant together with its waters at 1 mol/L, each in the continuum.", "cluster": {"centre": "Si2", "centre's_charge": 1.4, "centre's_neighbours": [{"atoms": "Si2–Si5", "group": "SiH₃, which leaves", "length_ang": 2.356, "bond_order": 0.89, "charge": 0.28}, {"atoms": "Si2–N1", "group": "NH₂", "length_ang": 1.723, "bond_order": 0.83, "charge": -1.05, "hydrogen_bonds_accepted": 0, "angle_from_the_leaving_atom": 105}, {"atoms": "Si2–N3", "group": "NH₂", "length_ang": 1.723, "bond_order": 0.83, "charge": -1.05, "hydrogen_bonds_accepted": 0, "angle_from_the_leaving_atom": 107}, {"atoms": "Si2–N4", "group": "NH₂", "length_ang": 1.727, "bond_order": 0.79, "charge": -1.05, "hydrogen_bonds_accepted": 0, "angle_from_the_leaving_atom": 116}], "highest_filled_eV": -9.046, "lowest_empty_eV": 1.002, "imaginary_modes_counted_as_real_per_cm": ["25i"]}, "etchant_with_its_waters": {"molecules": "HF + 3 H₂O", "highest_filled_eV": -11.694}}, "mechanism": "associative: the centre takes a new group, and the bond breaks afterwards", "lowest_path_found": [{"point": "the reactants' complex", "molecules": "Si₂H₁₀N₃⁺ + F⁻ + 3 H₂O", "free_energy_at_25_C_kJ_per_mol": {"ωB97M-V": 5.3, "PBE0-D3(BJ)": -1.8, "r²SCAN-D4": -2.0, "LC-ωPBE-D3(BJ)": -0.7, "CCSD(T)": 9.7, "ωB97M-V in C-PCM": 14.8}, "energy_without_thermal_terms_by_ωB97M-V_kJ_per_mol": -59.1, "centre": "Si2", "centre's_charge": 1.37, "centre's_neighbours": [{"atoms": "Si2–Si5", "group": "SiH₃, which leaves", "length_ang": 2.348, "bond_order": 0.93, "charge": 0.34}, {"atoms": "Si2–N1", "group": "NH₂", "length_ang": 1.691, "bond_order": 0.93, "charge": -1.03, "hydrogen_bonds_accepted": 0, "angle_from_the_leaving_atom": 110}, {"atoms": "Si2–N3", "group": "NH₃", "length_ang": 1.838, "bond_order": 0.58, "charge": -0.82, "hydrogen_bonds_accepted": 0, "angle_from_the_leaving_atom": 106}, {"atoms": "Si2–N4", "group": "NH₂", "length_ang": 1.721, "bond_order": 0.82, "charge": -1.01, "hydrogen_bonds_accepted": 1, "angle_from_the_leaving_atom": 118}]}, {"point": "saddle 1", "what": "Between the two ends of its descents, Si2–O9 forms.", "unstable_mode_per_cm": "67i", "that_mode_mostly_changes": ["Si2–O9"], "free_energy_at_25_C_kJ_per_mol": {"ωB97M-V": 21.3, "PBE0-D3(BJ)": 24.7, "r²SCAN-D4": 21.1, "LC-ωPBE-D3(BJ)": 18.8, "CCSD(T)": 29.5, "ωB97M-V in C-PCM": 30.6}, "energy_without_thermal_terms_by_ωB97M-V_kJ_per_mol": -35.3, "centre": "Si2", "centre's_charge": 1.36, "centre's_neighbours": [{"atoms": "Si2–Si5", "group": "SiH₃, which leaves", "length_ang": 2.337, "bond_order": 0.92, "charge": 0.34}, {"atoms": "Si2–N1", "group": "NH₂", "length_ang": 1.702, "bond_order": 0.88, "charge": -1.05, "hydrogen_bonds_accepted": 0, "angle_from_the_leaving_atom": 112}, {"atoms": "Si2–N3", "group": "NH₃", "length_ang": 1.912, "bond_order": 0.52, "charge": -0.76, "hydrogen_bonds_accepted": 0, "angle_from_the_leaving_atom": 102}, {"atoms": "Si2–N4", "group": "NH₂", "length_ang": 1.71, "bond_order": 0.84, "charge": -1.04, "hydrogen_bonds_accepted": 0, "angle_from_the_leaving_atom": 122}, {"atoms": "Si2–O9", "group": "OH₂", "length_ang": 2.503, "bond_order": 0.14, "charge": -0.78, "hydrogen_bonds_accepted": 0, "angle_from_the_leaving_atom": 78}], "other_imaginary_modes_counted_as_real_per_cm": ["39i"]}, {"point": "intermediate 1", "what": "an adduct", "molecules": "Si₂H₁₂N₃O⁺ + F⁻ + 2 H₂O", "free_energy_at_25_C_kJ_per_mol": {"ωB97M-V": -1.1, "PBE0-D3(BJ)": -1.8, "r²SCAN-D4": -8.8, "LC-ωPBE-D3(BJ)": -5.5, "CCSD(T)": 4.5, "ωB97M-V in C-PCM": 1.7}, "energy_without_thermal_terms_by_ωB97M-V_kJ_per_mol": -68.5, "centre": "Si2", "centre's_charge": 1.39, "centre's_neighbours": [{"atoms": "Si2–Si5", "group": "SiH₃, which leaves", "length_ang": 2.36, "bond_order": 0.86, "charge": 0.27}, {"atoms": "Si2–N1", "group": "NH₂", "length_ang": 1.728, "bond_order": 0.8, "charge": -1.04, "hydrogen_bonds_accepted": 0, "angle_from_the_leaving_atom": 119}, {"atoms": "Si2–N3", "group": "NH₃", "length_ang": 2.035, "bond_order": 0.41, "charge": -0.77, "hydrogen_bonds_accepted": 0, "angle_from_the_leaving_atom": 92}, {"atoms": "Si2–N4", "group": "NH₂", "length_ang": 1.728, "bond_order": 0.8, "charge": -1.04, "hydrogen_bonds_accepted": 0, "angle_from_the_leaving_atom": 119}, {"atoms": "Si2–O9", "group": "OH₂", "length_ang": 1.864, "bond_order": 0.45, "charge": -0.76, "hydrogen_bonds_accepted": 0, "angle_from_the_leaving_atom": 90}]}, {"point": "saddle 2", "what": "Between the two ends of its descents, H20 moves from O7 to F6 and H25 moves from O9 to O7.", "unstable_mode_per_cm": "562i", "that_mode_mostly_changes": ["O7–H25", "O9–H25"], "free_energy_at_25_C_kJ_per_mol": {"ωB97M-V": 16.8, "PBE0-D3(BJ)": 10.3, "r²SCAN-D4": 3.7, "LC-ωPBE-D3(BJ)": 7.1, "CCSD(T)": 26.0, "ωB97M-V in C-PCM": 27.7}, "energy_without_thermal_terms_by_ωB97M-V_kJ_per_mol": -48.9, "centre": "Si2", "centre's_charge": 1.39, "centre's_neighbours": [{"atoms": "Si2–Si5", "group": "SiH₃, which leaves", "length_ang": 2.36, "bond_order": 0.88, "charge": 0.27}, {"atoms": "Si2–N1", "group": "NH₂", "length_ang": 1.722, "bond_order": 0.82, "charge": -1.04, "hydrogen_bonds_accepted": 0, "angle_from_the_leaving_atom": 119}, {"atoms": "Si2–N3", "group": "NH₃", "length_ang": 2.03, "bond_order": 0.42, "charge": -0.77, "hydrogen_bonds_accepted": 0, "angle_from_the_leaving_atom": 92}, {"atoms": "Si2–N4", "group": "NH₂", "length_ang": 1.743, "bond_order": 0.77, "charge": -1.01, "hydrogen_bonds_accepted": 1, "angle_from_the_leaving_atom": 117}, {"atoms": "Si2–O9", "group": "OH₂", "length_ang": 1.873, "bond_order": 0.43, "charge": -0.77, "hydrogen_bonds_accepted": 0, "angle_from_the_leaving_atom": 91}], "other_changing_bonds": [{"atoms": "F6–H20", "length_ang": 1.327, "bond_order": 0.26}, {"atoms": "O7–H20", "length_ang": 1.074, "bond_order": 0.58}, {"atoms": "O7–H25", "length_ang": 1.256, "bond_order": 0.38}, {"atoms": "O9–H25", "length_ang": 1.165, "bond_order": 0.46}]}, {"point": "intermediate 2", "what": "an adduct", "molecules": "Si₂H₁₁N₃O + HF + 2 H₂O", "free_energy_at_25_C_kJ_per_mol": {"ωB97M-V": -7.1, "PBE0-D3(BJ)": -9.1, "r²SCAN-D4": -13.2, "LC-ωPBE-D3(BJ)": -11.6, "CCSD(T)": -4.9, "ωB97M-V in C-PCM": -0.8}, "energy_without_thermal_terms_by_ωB97M-V_kJ_per_mol": -74.9, "centre": "Si2", "centre's_charge": 1.4, "centre's_neighbours": [{"atoms": "Si2–Si5", "group": "SiH₃, which leaves", "length_ang": 2.361, "bond_order": 0.88, "charge": 0.26}, {"atoms": "Si2–N1", "group": "NH₂", "length_ang": 1.724, "bond_order": 0.82, "charge": -1.03, "hydrogen_bonds_accepted": 0, "angle_from_the_leaving_atom": 120}, {"atoms": "Si2–N3", "group": "NH₃", "length_ang": 2.067, "bond_order": 0.39, "charge": -0.77, "hydrogen_bonds_accepted": 0, "angle_from_the_leaving_atom": 91}, {"atoms": "Si2–N4", "group": "NH₂", "length_ang": 1.755, "bond_order": 0.75, "charge": -1.0, "hydrogen_bonds_accepted": 1, "angle_from_the_leaving_atom": 116}, {"atoms": "Si2–O9", "group": "OH", "length_ang": 1.817, "bond_order": 0.49, "charge": -0.82, "hydrogen_bonds_accepted": 1, "angle_from_the_leaving_atom": 92}]}, {"point": "saddle 3", "what": "Between the two ends of its descents, H21 moves from O7 to N1 and H25 moves from F6 to O7.", "unstable_mode_per_cm": "1052i", "that_mode_mostly_changes": ["N1–H21", "O7–H21"], "free_energy_at_25_C_kJ_per_mol": {"ωB97M-V": 4.8, "PBE0-D3(BJ)": -2.6, "r²SCAN-D4": -11.9, "LC-ωPBE-D3(BJ)": -3.2, "CCSD(T)": 13.1, "ωB97M-V in C-PCM": 10.9}, "energy_without_thermal_terms_by_ωB97M-V_kJ_per_mol": -60.3, "centre": "Si2", "centre's_charge": 1.41, "centre's_neighbours": [{"atoms": "Si2–Si5", "group": "SiH₃, which leaves", "length_ang": 2.366, "bond_order": 0.88, "charge": 0.26}, {"atoms": "Si2–N1", "group": "NH₂", "length_ang": 1.809, "bond_order": 0.64, "charge": -0.9, "hydrogen_bonds_accepted": 1, "angle_from_the_leaving_atom": 119}, {"atoms": "Si2–N3", "group": "NH₃", "length_ang": 2.096, "bond_order": 0.38, "charge": -0.78, "hydrogen_bonds_accepted": 0, "angle_from_the_leaving_atom": 88}, {"atoms": "Si2–N4", "group": "NH₂", "length_ang": 1.718, "bond_order": 0.84, "charge": -1.03, "hydrogen_bonds_accepted": 0, "angle_from_the_leaving_atom": 120}, {"atoms": "Si2–O9", "group": "OH", "length_ang": 1.758, "bond_order": 0.57, "charge": -0.92, "hydrogen_bonds_accepted": 1, "angle_from_the_leaving_atom": 93}], "other_changing_bonds": [{"atoms": "N1–H21", "length_ang": 1.33, "bond_order": 0.4}, {"atoms": "F6–H25", "length_ang": 1.116, "bond_order": 0.43}, {"atoms": "O7–H21", "length_ang": 1.187, "bond_order": 0.46}, {"atoms": "O7–H25", "length_ang": 1.243, "bond_order": 0.4}]}, {"point": "intermediate 3", "what": "an adduct", "molecules": "Si₂H₁₂N₃O⁺ + F⁻ + 2 H₂O", "free_energy_at_25_C_kJ_per_mol": {"ωB97M-V": -56.8, "PBE0-D3(BJ)": -57.2, "r²SCAN-D4": -64.7, "LC-ωPBE-D3(BJ)": -62.4, "CCSD(T)": -52.2, "ωB97M-V in C-PCM": -48.2}, "energy_without_thermal_terms_by_ωB97M-V_kJ_per_mol": -134.4, "centre": "Si2", "centre's_charge": 1.4, "centre's_neighbours": [{"atoms": "Si2–Si5", "group": "SiH₃, which leaves", "length_ang": 2.365, "bond_order": 0.87, "charge": 0.27}, {"atoms": "Si2–N1", "group": "NH₃", "length_ang": 1.986, "bond_order": 0.45, "charge": -0.77, "hydrogen_bonds_accepted": 0, "angle_from_the_leaving_atom": 91}, {"atoms": "Si2–N3", "group": "NH₂", "length_ang": 1.718, "bond_order": 0.83, "charge": -1.04, "hydrogen_bonds_accepted": 0, "angle_from_the_leaving_atom": 120}, {"atoms": "Si2–N4", "group": "NH₃", "length_ang": 2.021, "bond_order": 0.41, "charge": -0.76, "hydrogen_bonds_accepted": 0, "angle_from_the_leaving_atom": 91}, {"atoms": "Si2–O8", "group": "OH", "length_ang": 1.658, "bond_order": 0.74, "charge": -0.95, "hydrogen_bonds_accepted": 0, "angle_from_the_leaving_atom": 117}]}, {"point": "saddle 4", "what": "Between the two ends of its descents, Si2–F6 forms.", "unstable_mode_per_cm": "98i", "that_mode_mostly_changes": ["Si2–F6"], "free_energy_at_25_C_kJ_per_mol": {"ωB97M-V": -15.7, "PBE0-D3(BJ)": -7.4, "r²SCAN-D4": -16.5, "LC-ωPBE-D3(BJ)": -14.8, "CCSD(T)": -5.2, "ωB97M-V in C-PCM": -8.0}, "energy_without_thermal_terms_by_ωB97M-V_kJ_per_mol": -90.3, "centre": "Si2", "centre's_charge": 1.41, "centre's_neighbours": [{"atoms": "Si2–Si5", "group": "SiH₃, which leaves", "length_ang": 2.36, "bond_order": 0.89, "charge": 0.31}, {"atoms": "Si2–N1", "group": "NH₃", "length_ang": 2.025, "bond_order": 0.41, "charge": -0.76, "hydrogen_bonds_accepted": 0, "angle_from_the_leaving_atom": 89}, {"atoms": "Si2–N3", "group": "NH₂", "length_ang": 1.746, "bond_order": 0.78, "charge": -1.06, "hydrogen_bonds_accepted": 0, "angle_from_the_leaving_atom": 108}, {"atoms": "Si2–N4", "group": "NH₃", "length_ang": 2.043, "bond_order": 0.4, "charge": -0.76, "hydrogen_bonds_accepted": 0, "angle_from_the_leaving_atom": 89}, {"atoms": "Si2–F6", "group": "F", "length_ang": 2.373, "bond_order": 0.15, "charge": -0.67, "hydrogen_bonds_accepted": 2, "angle_from_the_leaving_atom": 74}, {"atoms": "Si2–O8", "group": "OH", "length_ang": 1.695, "bond_order": 0.67, "charge": -0.93, "hydrogen_bonds_accepted": 0, "angle_from_the_leaving_atom": 151}]}, {"point": "intermediate 4", "what": "an adduct", "molecules": "Si₂H₁₂N₃OF + 2 H₂O", "free_energy_at_25_C_kJ_per_mol": {"ωB97M-V": -52.8, "PBE0-D3(BJ)": -47.3, "r²SCAN-D4": -57.1, "LC-ωPBE-D3(BJ)": -52.6, "CCSD(T)": -47.9, "ωB97M-V in C-PCM": -44.3}, "energy_without_thermal_terms_by_ωB97M-V_kJ_per_mol": -137.0, "centre": "Si2", "centre's_charge": 1.48, "centre's_neighbours": [{"atoms": "Si2–Si5", "group": "SiH₃, which leaves", "length_ang": 2.427, "bond_order": 0.81, "charge": 0.2}, {"atoms": "Si2–N1", "group": "NH₃", "length_ang": 2.007, "bond_order": 0.42, "charge": -0.75, "hydrogen_bonds_accepted": 0, "angle_from_the_leaving_atom": 90}, {"atoms": "Si2–N3", "group": "NH₃", "length_ang": 2.015, "bond_order": 0.42, "charge": -0.75, "hydrogen_bonds_accepted": 0, "angle_from_the_leaving_atom": 90}, {"atoms": "Si2–N4", "group": "NH₂", "length_ang": 1.819, "bond_order": 0.65, "charge": -0.99, "hydrogen_bonds_accepted": 1, "angle_from_the_leaving_atom": 96}, {"atoms": "Si2–F6", "group": "F", "length_ang": 1.756, "bond_order": 0.45, "charge": -0.66, "hydrogen_bonds_accepted": 0, "angle_from_the_leaving_atom": 86}, {"atoms": "Si2–O8", "group": "OH", "length_ang": 1.756, "bond_order": 0.56, "charge": -0.91, "hydrogen_bonds_accepted": 1, "angle_from_the_leaving_atom": 175}]}, {"point": "saddle 5", "what": "Between the two ends of its descents, Si2–Si5 breaks.", "unstable_mode_per_cm": "179i", "that_mode_mostly_changes": ["Si2–Si5"], "free_energy_at_25_C_kJ_per_mol": {"ωB97M-V": -15.9, "PBE0-D3(BJ)": -8.8, "r²SCAN-D4": -17.4, "LC-ωPBE-D3(BJ)": -1.0, "CCSD(T)": -6.9, "ωB97M-V in C-PCM": -9.1}, "energy_without_thermal_terms_by_ωB97M-V_kJ_per_mol": -94.1, "centre": "Si2", "centre's_charge": 1.76, "centre's_neighbours": [{"atoms": "Si2–Si5", "group": "SiH₃, which leaves", "length_ang": 3.123, "bond_order": 0.25, "charge": -0.25}, {"atoms": "Si2–N1", "group": "NH₃", "length_ang": 1.937, "bond_order": 0.47, "charge": -0.77, "hydrogen_bonds_accepted": 0, "angle_from_the_leaving_atom": 90}, {"atoms": "Si2–N3", "group": "NH₃", "length_ang": 1.96, "bond_order": 0.45, "charge": -0.76, "hydrogen_bonds_accepted": 0, "angle_from_the_leaving_atom": 90}, {"atoms": "Si2–N4", "group": "NH₂", "length_ang": 1.763, "bond_order": 0.74, "charge": -0.98, "hydrogen_bonds_accepted": 1, "angle_from_the_leaving_atom": 77}, {"atoms": "Si2–F6", "group": "F", "length_ang": 1.655, "bond_order": 0.55, "charge": -0.62, "hydrogen_bonds_accepted": 0, "angle_from_the_leaving_atom": 179}, {"atoms": "Si2–O8", "group": "OH", "length_ang": 1.693, "bond_order": 0.68, "charge": -0.94, "hydrogen_bonds_accepted": 0, "angle_from_the_leaving_atom": 81}]}, {"point": "intermediate 5", "what": "an intermediate with the bond broken and a new group on the centre", "molecules": "SiH₉N₃OF⁺ + SiH₃⁻ + 2 H₂O", "free_energy_at_25_C_kJ_per_mol": {"ωB97M-V": -63.1, "PBE0-D3(BJ)": -55.0, "r²SCAN-D4": -65.9, "LC-ωPBE-D3(BJ)": -47.6, "CCSD(T)": -56.1, "ωB97M-V in C-PCM": -56.6}, "energy_without_thermal_terms_by_ωB97M-V_kJ_per_mol": -135.9, "centre": "Si2", "centre's_charge": 1.84, "centre's_neighbours": [{"atoms": "Si2–Si5", "group": "SiH₃, which leaves", "length_ang": 4.511, "bond_order": 0, "charge": -0.3}, {"atoms": "Si2–N1", "group": "NH₂", "length_ang": 1.7, "bond_order": 0.85, "charge": -1.04, "hydrogen_bonds_accepted": 0, "angle_from_the_leaving_atom": 55}, {"atoms": "Si2–N3", "group": "NH₃", "length_ang": 1.95, "bond_order": 0.45, "charge": -0.76, "hydrogen_bonds_accepted": 0, "angle_from_the_leaving_atom": 134}, {"atoms": "Si2–N4", "group": "NH₃", "length_ang": 1.944, "bond_order": 0.46, "charge": -0.76, "hydrogen_bonds_accepted": 0, "angle_from_the_leaving_atom": 50}, {"atoms": "Si2–F6", "group": "F", "length_ang": 1.649, "bond_order": 0.56, "charge": -0.61, "hydrogen_bonds_accepted": 0, "angle_from_the_leaving_atom": 134}, {"atoms": "Si2–O8", "group": "OH", "length_ang": 1.644, "bond_order": 0.76, "charge": -0.95, "hydrogen_bonds_accepted": 0, "angle_from_the_leaving_atom": 90}]}, {"point": "saddle 6", "what": "Between the two ends of its descents, H23 moves from O8 to Si5.", "unstable_mode_per_cm": "1118i", "that_mode_mostly_changes": ["O8–H23", "Si5–H23"], "free_energy_at_25_C_kJ_per_mol": {"ωB97M-V": -54.0, "PBE0-D3(BJ)": -49.5, "r²SCAN-D4": -67.9, "LC-ωPBE-D3(BJ)": -42.9, "CCSD(T)": -47.7, "ωB97M-V in C-PCM": -49.8}, "energy_without_thermal_terms_by_ωB97M-V_kJ_per_mol": -113.4, "centre": "Si2", "centre's_charge": 1.82, "centre's_neighbours": [{"atoms": "Si2–Si5", "group": "SiH₃, which leaves", "length_ang": 4.261, "bond_order": 0, "charge": -0.04}, {"atoms": "Si2–N1", "group": "NH₂", "length_ang": 1.708, "bond_order": 0.84, "charge": -1.05, "hydrogen_bonds_accepted": 0, "angle_from_the_leaving_atom": 131}, {"atoms": "Si2–N3", "group": "NH₃", "length_ang": 1.977, "bond_order": 0.43, "charge": -0.76, "hydrogen_bonds_accepted": 0, "angle_from_the_leaving_atom": 60}, {"atoms": "Si2–N4", "group": "NH₃", "length_ang": 1.949, "bond_order": 0.46, "charge": -0.77, "hydrogen_bonds_accepted": 0, "angle_from_the_leaving_atom": 124}, {"atoms": "Si2–F6", "group": "F", "length_ang": 1.656, "bond_order": 0.56, "charge": -0.62, "hydrogen_bonds_accepted": 0, "angle_from_the_leaving_atom": 98}, {"atoms": "Si2–O8", "group": "OH", "length_ang": 1.626, "bond_order": 0.81, "charge": -0.98, "hydrogen_bonds_accepted": 1, "angle_from_the_leaving_atom": 35}], "other_changing_bonds": [{"atoms": "Si5–H23", "length_ang": 1.863, "bond_order": 0.53}, {"atoms": "O8–H23", "length_ang": 1.216, "bond_order": 0.41}], "other_imaginary_modes_counted_as_real_per_cm": ["38i"]}, {"point": "the products' complex", "molecules": "SiH₈N₃OF + SiH₄ + 2 H₂O", "free_energy_at_25_C_kJ_per_mol": {"ωB97M-V": -159.9, "PBE0-D3(BJ)": -133.5, "r²SCAN-D4": -153.9, "LC-ωPBE-D3(BJ)": -146.5, "CCSD(T)": -155.1, "ωB97M-V in C-PCM": -155.1}, "energy_without_thermal_terms_by_ωB97M-V_kJ_per_mol": -223.9, "centre": "Si2", "centre's_charge": 1.81, "centre's_neighbours": [{"atoms": "Si2–Si5", "group": "SiH₄, which leaves", "length_ang": 4.645, "bond_order": 0, "charge": 0.57}, {"atoms": "Si2–N1", "group": "NH₂", "length_ang": 1.76, "bond_order": 0.71, "charge": -1.01, "hydrogen_bonds_accepted": 1}, {"atoms": "Si2–N3", "group": "NH₃", "length_ang": 2.018, "bond_order": 0.39, "charge": -0.77, "hydrogen_bonds_accepted": 0}, {"atoms": "Si2–N4", "group": "NH₂", "length_ang": 1.72, "bond_order": 0.81, "charge": -1.05, "hydrogen_bonds_accepted": 0}, {"atoms": "Si2–F6", "group": "F", "length_ang": 1.715, "bond_order": 0.49, "charge": -0.66, "hydrogen_bonds_accepted": 0}, {"atoms": "Si2–O8", "group": "OH", "length_ang": 1.674, "bond_order": 0.7, "charge": -0.94, "hydrogen_bonds_accepted": 0}]}], "another_path": {"mechanism": "associative: the centre takes a new group, and the bond breaks afterwards", "points": ["the reactants' complex", {"point": "saddle 7", "what": "Between the two ends of its descents, Si2–O9 forms and H24 moves from O9 to F6.", "unstable_mode_per_cm": "130i", "that_mode_mostly_changes": ["Si2–O9"], "free_energy_at_25_C_kJ_per_mol": {"ωB97M-V": 32.4, "PBE0-D3(BJ)": 32.2, "r²SCAN-D4": 30.9, "LC-ωPBE-D3(BJ)": 27.1, "CCSD(T)": 40.5, "ωB97M-V in C-PCM": 45.1}, "energy_without_thermal_terms_by_ωB97M-V_kJ_per_mol": -33.0, "centre": "Si2", "centre's_charge": 1.34, "centre's_neighbours": [{"atoms": "Si2–Si5", "group": "SiH₃, which leaves", "length_ang": 2.337, "bond_order": 0.96, "charge": 0.38}, {"atoms": "Si2–N1", "group": "NH₂", "length_ang": 1.693, "bond_order": 0.91, "charge": -1.03, "hydrogen_bonds_accepted": 0, "angle_from_the_leaving_atom": 113}, {"atoms": "Si2–N3", "group": "NH₃", "length_ang": 1.889, "bond_order": 0.54, "charge": -0.77, "hydrogen_bonds_accepted": 0, "angle_from_the_leaving_atom": 106}, {"atoms": "Si2–N4", "group": "NH₂", "length_ang": 1.714, "bond_order": 0.86, "charge": -1.02, "hydrogen_bonds_accepted": 1, "angle_from_the_leaving_atom": 114}, {"atoms": "Si2–O9", "group": "OH₂", "length_ang": 3.153, "bond_order": 0.03, "charge": -0.83, "hydrogen_bonds_accepted": 0, "angle_from_the_leaving_atom": 66}]}, "intermediate 2", "saddle 3", "intermediate 3", "saddle 4", "intermediate 4", "saddle 5", "intermediate 5", "saddle 6", "the products' complex"]}, "other_minima": [{"point": "intermediate 6", "what": "an adduct", "molecules": "Si₂H₁₀N₃F + 3 H₂O", "free_energy_at_25_C_kJ_per_mol": {"ωB97M-V": -42.6, "PBE0-D3(BJ)": -44.1, "r²SCAN-D4": -48.7, "LC-ωPBE-D3(BJ)": -42.7, "CCSD(T)": -40.8, "ωB97M-V in C-PCM": -37.9}, "energy_without_thermal_terms_by_ωB97M-V_kJ_per_mol": -121.5, "centre": "Si2", "centre's_charge": 1.44, "centre's_neighbours": [{"atoms": "Si2–Si5", "group": "SiH₃, which leaves", "length_ang": 2.358, "bond_order": 0.88, "charge": 0.28}, {"atoms": "Si2–N1", "group": "NH₂", "length_ang": 1.756, "bond_order": 0.76, "charge": -1.0, "hydrogen_bonds_accepted": 1, "angle_from_the_leaving_atom": 119}, {"atoms": "Si2–N3", "group": "NH₂", "length_ang": 1.753, "bond_order": 0.76, "charge": -1.0, "hydrogen_bonds_accepted": 1, "angle_from_the_leaving_atom": 120}, {"atoms": "Si2–N4", "group": "NH₃", "length_ang": 2.039, "bond_order": 0.41, "charge": -0.78, "hydrogen_bonds_accepted": 0, "angle_from_the_leaving_atom": 92}, {"atoms": "Si2–F6", "group": "F", "length_ang": 1.734, "bond_order": 0.46, "charge": -0.66, "hydrogen_bonds_accepted": 0, "angle_from_the_leaving_atom": 91}]}], "ways_into_side_wells": [{"from": "the reactants' complex", "to": "intermediate 6", "point": "saddle 8", "what": "Between the two ends of its descents, Si2–F6 forms.", "unstable_mode_per_cm": "89i", "that_mode_mostly_changes": ["Si2–F6"], "free_energy_at_25_C_kJ_per_mol": {"ωB97M-V": 1.7, "PBE0-D3(BJ)": 8.9, "r²SCAN-D4": 3.4, "LC-ωPBE-D3(BJ)": 3.5, "CCSD(T)": 8.4, "ωB97M-V in C-PCM": 11.7}, "energy_without_thermal_terms_by_ωB97M-V_kJ_per_mol": -62.1, "note": "By ωB97M-V, with the thermal terms, it lies under a neighbouring minimum, and so is no barrier from that side.", "centre": "Si2", "centre's_charge": 1.38, "centre's_neighbours": [{"atoms": "Si2–Si5", "group": "SiH₃, which leaves", "length_ang": 2.339, "bond_order": 0.91, "charge": 0.33}, {"atoms": "Si2–N1", "group": "NH₃", "length_ang": 1.882, "bond_order": 0.52, "charge": -0.77, "hydrogen_bonds_accepted": 0, "angle_from_the_leaving_atom": 114}, {"atoms": "Si2–N3", "group": "NH₂", "length_ang": 1.745, "bond_order": 0.8, "charge": -1.05, "hydrogen_bonds_accepted": 0, "angle_from_the_leaving_atom": 101}, {"atoms": "Si2–N4", "group": "NH₂", "length_ang": 1.71, "bond_order": 0.86, "charge": -1.03, "hydrogen_bonds_accepted": 0, "angle_from_the_leaving_atom": 127}, {"atoms": "Si2–F6", "group": "F", "length_ang": 2.153, "bond_order": 0.21, "charge": -0.66, "hydrogen_bonds_accepted": 2, "angle_from_the_leaving_atom": 77}]}], "net_reaction": {"about": "That bond's reaction with the neutral reagent, between separate molecules in the continuum with no explicit water, each at 1 mol/L but for water, which is pure. Against eight measured equilibria, ωB97M-V's net reactions are 28 kJ/mol (109%) too favourable for the four in which HF replaces a borate's OH, and 6 (47%) off on average for the rest. Against the NBS tables (Wagman et al., J. Phys. Chem. Ref. Data 11, Suppl. 2, 1982), ωB97M-V in SMD hydrates a lone HF 14 kJ/mol (43%) too weakly, and a water 4 kJ/mol (16%) too strongly, which by itself makes the side with HF too high.", "smiles": "F + N[Si](N)(N)[SiH3] >> N[Si](N)(N)F + [SiH4]", "free_energy_at_25_C_kJ_per_mol": {"ωB97M-V": -174.0, "PBE0-D3(BJ)": -150.6, "r²SCAN-D4": -168.6, "LC-ωPBE-D3(BJ)": -159.7, "CCSD(T)": -167.4, "ωB97M-V in C-PCM": -174.7}, "energy_without_thermal_terms_by_ωB97M-V_kJ_per_mol": -168.0}, "other_saddles_or_held_points": {"about": "These are the structures' own B3LYP-D4 energies, with no thermal terms, above the reactants' complex. None is on the paths above.", "list": [{"between": ["an adduct", "an adduct"], "is_a_saddle": true, "energy_kJ_per_mol": -13.5, "changing_bonds_ang": ["O–H 1.27", "O–H 1.16"]}, {"between": ["intermediate 4", "an adduct"], "is_a_saddle": true, "energy_kJ_per_mol": -8.6, "changing_bonds_ang": ["N–H 1.25", "O–H 1.27"]}, {"between": ["the products' complex", "an intermediate with the bond broken and a new group on the centre"], "is_a_saddle": true, "energy_kJ_per_mol": 11.0, "changing_bonds_ang": ["N–H 1.25", "Si–H 1.95"]}, {"between": ["intermediate 6", "an adduct"], "is_a_saddle": true, "energy_kJ_per_mol": 14.4, "changing_bonds_ang": ["N–H 1.08", "O–H 1.19", "O–H 1.24"]}, {"between": ["an adduct", "an adduct"], "is_a_saddle": true, "energy_kJ_per_mol": 19.0, "changing_bonds_ang": ["Si–F 2.40"]}, {"between": ["an adduct", "an adduct"], "is_a_saddle": true, "energy_kJ_per_mol": 24.1, "changing_bonds_ang": ["Si–F 2.52", "F–H 1.78"]}, {"between": ["intermediate 3", "an adduct"], "is_a_saddle": true, "energy_kJ_per_mol": 24.6, "changing_bonds_ang": ["N–H 1.09", "O–H 1.17", "O–H 1.60", "O–H 1.26"]}, {"between": ["an intermediate with the bond broken and a new group on the centre", "an adduct"], "is_a_saddle": true, "energy_kJ_per_mol": 31.5, "changing_bonds_ang": ["Si–Si 3.18"]}, {"between": ["intermediate 4", "an adduct"], "is_a_saddle": true, "energy_kJ_per_mol": 34.6, "changing_bonds_ang": ["Si–O 2.50"]}]}, "starts_in_the_search": 8791, "series": ["Si–SiH₃, with H or NH₂ on the centre, in which what changes is the number of NH₂ groups on the centre", "Si(NH₂)₃–SiH₃ with each etchant"], "structures_ang": {"the separate cluster": ["N -1.488 -0.746 0.813", "Si -0.305 0.210 0.003", "N 0.025 1.766 0.665", "N -0.851 0.567 -1.597", "Si 1.698 -1.021 0.151", "H -2.474 -0.488 0.800", "H -1.377 -1.754 0.900", "H -0.626 2.532 0.494", "H 0.435 1.847 1.593", "H -1.258 -0.184 -2.152", "H -0.305 1.189 -2.191", "H 2.717 -0.473 -0.790", "H 1.503 -2.456 -0.203", "H 2.305 -0.989 1.514"], "the reactants' complex": ["N 1.159 1.609 -1.821", "Si -0.081 0.588 -1.293", "N -0.497 0.862 0.477", "N 0.511 -1.026 -1.222", "Si -2.048 1.000 -2.507", "F 1.543 0.651 2.132", "O -1.743 -1.455 1.576", "O 0.413 -1.390 3.253", "O 2.947 -0.799 0.423", "H 0.979 2.510 -2.259", "H 2.117 1.526 -1.486", "H 0.361 0.838 1.116", "H -1.126 0.113 0.848", "H 0.825 -1.438 -2.102", "H -0.037 -1.716 -0.706", "H -3.172 0.243 -1.895", "H -1.866 0.542 -3.908", "H -2.392 2.447 -2.513", "H -2.551 -1.379 2.105", "H -1.004 -1.518 2.235", "H 1.013 -2.144 3.146", "H 0.896 -0.611 2.851", "H -0.965 1.761 0.637", "H 2.510 -0.240 1.114", "H 2.207 -0.973 -0.200"], "saddle 1": ["N 1.099 1.283 -0.342", "Si 1.376 -0.377 -0.592", "N 2.799 -0.223 -1.860", "N 2.292 -1.287 0.529", "Si -0.304 -1.361 -1.884", "F -2.637 0.400 1.031", "O -3.563 0.602 3.451", "O -1.652 2.632 0.176", "O -0.393 -0.806 1.126", "H 1.844 1.879 0.018", "H 0.179 1.652 -0.092", "H 3.133 -1.126 -2.220", "H 2.516 0.333 -2.676", "H 1.862 -1.674 1.364", "H 3.113 -1.818 0.246", "H 0.117 -1.499 -3.308", "H -1.540 -0.538 -1.856", "H -0.622 -2.721 -1.376", "H -1.592 3.217 0.945", "H -3.233 0.532 2.512", "H -4.466 0.941 3.373", "H 3.620 0.250 -1.461", "H -2.067 1.793 0.524", "H -0.594 -1.739 1.295", "H -1.287 -0.345 1.077"], "intermediate 1": ["N 1.874 -1.099 -0.022", "Si 0.684 -0.062 -0.723", "N 2.142 0.715 -1.911", "N 0.388 1.536 -0.137", "Si -0.533 -0.834 -2.592", "F -2.805 0.137 0.554", "O -2.628 0.474 3.130", "O -0.198 -0.776 3.051", "O -0.605 -0.784 0.413", "H 1.599 -1.912 0.522", "H 2.806 -1.217 -0.410", "H 2.891 1.154 -1.362", "H 2.592 0.007 -2.500", "H -0.431 1.742 0.427", "H 0.760 2.375 -0.574", "H -0.519 -2.324 -2.682", "H -0.005 -0.328 -3.893", "H -1.968 -0.431 -2.531", "H 0.513 -0.170 3.310", "H -2.760 0.404 2.143", "H -2.595 1.424 3.318", "H 1.787 1.437 -2.546", "H -1.039 -0.275 3.211", "H -0.347 -0.831 1.381", "H -1.603 -0.365 0.422"], "saddle 2": ["N 1.314 -0.703 2.255", "Si 0.708 -0.169 0.733", "N 2.615 0.230 0.165", "N 0.303 1.483 0.357", "Si 0.451 -1.742 -1.007", "F -2.906 0.692 -2.172", "O -3.013 0.470 0.216", "O -0.452 1.647 -2.434", "O -1.055 -0.443 1.303", "H 0.706 -1.110 2.961", "H 2.290 -0.927 2.424", "H 3.072 0.912 0.781", "H 3.211 -0.605 0.167", "H -0.544 1.870 0.771", "H 1.034 2.192 0.372", "H 1.552 -1.724 -2.013", "H -0.827 -1.570 -1.749", "H 0.423 -3.122 -0.437", "H -1.375 1.290 -2.395", "H -2.972 0.546 -0.855", "H -3.786 -0.071 0.439", "H 2.664 0.615 -0.784", "H -0.150 1.592 -1.496", "H -1.268 -1.326 1.644", "H -1.994 -0.027 0.754"], "intermediate 2": ["N 2.316 -1.582 0.132", "Si 0.918 -0.581 0.005", "N 2.009 0.615 -1.280", "N 0.651 0.867 0.960", "Si -0.668 -1.005 -1.692", "F -2.040 -0.963 2.313", "O -3.486 1.072 1.081", "O -1.385 2.386 -0.218", "O -0.019 -1.569 1.208", "H 2.299 -2.451 0.658", "H 3.113 -1.535 -0.496", "H 2.858 0.990 -0.842", "H 2.316 0.111 -2.118", "H 0.335 0.718 1.918", "H 1.386 1.573 0.970", "H -0.745 -2.474 -1.953", "H -0.377 -0.359 -3.006", "H -2.040 -0.580 -1.298", "H -0.646 1.865 0.208", "H -2.998 0.349 1.521", "H -2.787 1.577 0.607", "H 1.470 1.422 -1.610", "H -1.265 3.295 0.097", "H -0.061 -2.519 1.021", "H -1.153 -1.222 1.814"], "saddle 3": ["N -0.303 -1.129 -0.941", "Si 1.006 -0.071 -0.278", "N 0.219 1.375 -1.575", "N 2.495 0.079 -1.122", "Si 0.500 1.388 1.516", "F -2.534 1.625 -0.432", "O -2.455 -0.626 0.256", "O -0.814 -2.242 2.235", "O 1.481 -1.384 0.791", "H -0.090 -2.119 -0.798", "H -0.495 -1.007 -1.938", "H 0.241 1.103 -2.564", "H 0.729 2.261 -1.508", "H 3.321 -0.426 -0.814", "H 2.716 0.813 -1.787", "H 1.628 1.340 2.495", "H 0.335 2.818 1.125", "H -0.723 1.004 2.272", "H 0.020 -1.987 1.782", "H -3.185 -1.132 -0.134", "H -1.462 -0.916 -0.325", "H -0.763 1.580 -1.337", "H -1.500 -1.739 1.760", "H 2.194 -1.173 1.411", "H -2.560 0.563 -0.090"], "intermediate 3": ["N -0.615 0.395 -1.156", "Si 0.876 -0.155 0.035", "N 1.935 0.892 -0.822", "N 2.408 -0.624 1.268", "Si 0.640 -2.416 -0.615", "F -2.336 1.224 1.441", "O -1.723 3.059 -0.287", "O 0.072 0.316 1.407", "O -3.151 -0.745 -0.034", "H -1.489 -0.117 -0.949", "H -0.848 1.397 -1.049", "H -1.074 3.644 0.131", "H 2.936 0.944 -0.657", "H 2.118 -1.289 1.992", "H 2.745 0.207 1.766", "H 0.150 -2.529 -2.018", "H 1.927 -3.163 -0.532", "H -0.338 -3.144 0.244", "H -0.402 0.238 -2.146", "H -2.941 -1.563 0.441", "H 3.218 -1.036 0.793", "H 1.668 1.389 -1.666", "H -1.997 2.422 0.430", "H -2.912 -0.010 0.597", "H -0.865 0.665 1.385"], "saddle 4": ["N -0.771 1.180 -1.665", "Si 0.554 0.737 -0.200", "N 1.812 1.771 -0.831", "N 1.570 0.112 1.459", "Si 0.843 -1.408 -1.141", "F -1.205 -0.607 0.658", "O -3.249 -0.516 -0.919", "O -0.277 1.823 0.801", "O -0.465 -1.805 2.824", "H -1.681 0.712 -1.550", "H -0.949 2.189 -1.669", "H -2.524 -0.601 -0.240", "H 2.035 2.609 -0.295", "H 2.452 -0.361 1.243", "H 1.022 -0.531 2.048", "H -0.316 -1.830 -1.977", "H 2.036 -1.473 -2.046", "H 1.066 -2.461 -0.112", "H -0.426 0.943 -2.600", "H -0.205 -2.708 2.591", "H 1.807 0.921 2.041", "H 2.679 1.329 -1.129", "H -3.946 -0.006 -0.481", "H -0.822 -1.414 1.980", "H -1.041 1.394 1.213"], "intermediate 4": ["N -1.192 1.224 -0.418", "Si -0.470 -0.478 0.362", "N 0.063 -2.209 1.245", "N 1.177 -0.224 -0.368", "Si -1.384 -1.709 -1.520", "F -2.042 -0.689 1.115", "O 1.683 2.262 -1.347", "O 0.053 0.398 1.791", "O 1.313 2.822 1.419", "H -0.870 2.044 0.104", "H -2.215 1.240 -0.396", "H -0.745 -2.708 1.630", "H 0.702 -2.031 2.025", "H 1.926 -0.238 0.328", "H 1.427 -0.911 -1.079", "H -1.852 -3.082 -1.141", "H -0.466 -1.944 -2.685", "H -2.591 -1.059 -2.127", "H 0.878 1.955 1.609", "H 2.609 2.268 -1.632", "H 1.504 1.306 -1.046", "H 0.543 -2.859 0.615", "H -0.649 0.487 2.449", "H 1.508 2.767 0.459", "H -0.910 1.371 -1.391"], "saddle 5": ["N -1.119 1.378 0.041", "Si -0.185 -0.094 0.885", "N 0.786 -1.596 1.688", "N 0.629 -0.432 -0.641", "Si -2.115 -2.113 -0.511", "F 0.821 0.967 1.660", "O 2.789 1.321 -0.891", "O -1.367 -0.213 2.091", "O 0.788 3.173 -1.311", "H -0.490 2.023 -0.476", "H -1.610 1.936 0.745", "H 1.775 -1.642 1.420", "H 0.364 -2.495 1.434", "H 0.974 -1.380 -0.789", "H 0.141 -0.156 -1.493", "H -1.193 -3.252 -0.928", "H -2.310 -1.488 -1.887", "H -3.419 -2.906 -0.454", "H 1.586 2.605 -1.179", "H 3.266 1.080 -1.700", "H 2.078 0.625 -0.789", "H 0.755 -1.538 2.710", "H -2.059 -0.818 1.768", "H 0.951 3.965 -0.777", "H -1.837 1.051 -0.616"], "intermediate 5": ["N 1.235 1.627 0.583", "Si 1.542 0.294 -0.426", "N 3.401 0.241 0.161", "N -0.254 0.391 -1.163", "Si -2.388 1.117 1.630", "F 2.112 0.541 -1.954", "O -0.659 -2.855 -0.710", "O 1.412 -1.294 -0.019", "O -3.041 -1.666 -0.160", "H -2.819 -0.820 0.335", "H 1.913 2.007 1.237", "H 3.493 0.038 1.162", "H 3.903 1.118 -0.012", "H -0.437 -0.356 -1.841", "H -0.416 1.275 -1.656", "H -3.708 1.759 2.045", "H -1.661 2.412 1.261", "H -1.794 0.966 3.026", "H 0.317 2.046 0.711", "H 0.613 -1.827 -0.274", "H -0.995 0.321 -0.439", "H 3.920 -0.494 -0.331", "H -0.637 -3.046 -1.660", "H -3.511 -1.365 -0.954", "H -1.542 -2.429 -0.551"], "saddle 6": ["N 0.183 -0.672 -2.130", "Si -0.719 0.087 -0.894", "N 0.061 1.827 -1.415", "N -1.666 -1.580 -0.541", "Si 0.476 2.859 2.113", "F -2.185 0.758 -1.271", "O 1.223 -1.574 1.879", "O -0.288 0.253 0.665", "O 0.309 -3.618 0.308", "H 0.904 -0.210 -2.676", "H 0.743 -2.938 0.883", "H -0.119 2.069 -2.395", "H -0.326 2.591 -0.850", "H -2.332 -1.460 0.228", "H -1.025 -2.346 -0.263", "H -0.082 3.048 3.507", "H 0.086 4.179 1.478", "H 1.949 3.104 2.365", "H 0.167 -1.674 -2.302", "H 0.678 -0.865 1.431", "H -2.206 -1.917 -1.345", "H 1.077 1.858 -1.281", "H 0.013 1.303 1.199", "H 0.934 -3.765 -0.418", "H 2.145 -1.318 1.727"], "the products' complex": ["N -0.433 -1.874 -0.198", "Si 0.037 -0.962 1.232", "N -1.780 -0.085 1.222", "N -0.266 -1.439 2.856", "Si -0.663 2.791 -1.415", "F 1.583 -1.705 1.233", "O 2.829 0.580 -0.846", "O 0.632 0.573 0.923", "O 0.961 -0.758 -2.342", "H -0.008 -2.798 -0.265", "H 0.417 -1.157 -1.598", "H -2.552 -0.717 1.456", "H -1.819 0.691 1.889", "H 0.385 -2.033 3.360", "H -1.144 -1.320 3.351", "H -1.238 3.729 -2.413", "H -1.323 1.472 -1.561", "H -0.910 3.327 -0.054", "H 2.220 0.109 -1.470", "H 2.894 1.480 -1.198", "H 0.793 2.664 -1.654", "H -1.992 0.316 0.304", "H 1.486 0.593 0.442", "H 1.311 -1.517 -2.831", "H -1.422 -1.961 -0.425"], "saddle 7": ["N 2.266 -1.461 0.054", "Si 1.078 -0.320 -0.338", "N 1.991 0.949 -1.397", "N 0.503 0.759 0.864", "Si -0.601 -1.195 -1.707", "F -1.456 -0.356 2.557", "O -3.262 0.997 1.240", "O -1.401 2.455 -0.394", "O -0.803 -2.380 1.131", "H 3.035 -1.287 0.697", "H 2.220 -2.431 -0.249", "H 2.756 1.407 -0.879", "H 2.424 0.525 -2.227", "H -0.161 0.375 1.561", "H 1.186 1.358 1.333", "H -0.425 -2.656 -1.888", "H -0.488 -0.549 -3.046", "H -1.941 -0.884 -1.162", "H -0.676 1.941 0.048", "H -2.590 0.471 1.756", "H -2.718 1.554 0.647", "H 1.378 1.704 -1.732", "H -1.267 3.372 -0.110", "H -1.069 -1.624 1.735", "H 0.020 -2.724 1.505"], "intermediate 6": ["N 1.604 0.107 0.145", "Si 0.258 0.750 -0.782", "N -1.310 0.997 -0.038", "N -0.323 -1.174 -1.129", "Si 0.545 1.177 -3.083", "F 0.742 2.371 -0.403", "O 1.368 0.102 2.944", "O -1.369 -0.083 2.576", "O -1.007 -2.545 1.418", "H 1.907 -0.850 -0.030", "H -1.366 0.359 1.684", "H 1.710 0.960 3.238", "H -2.102 0.455 -0.381", "H -1.154 -1.224 -1.726", "H 0.402 -1.715 -1.611", "H -0.325 2.303 -3.534", "H 1.949 1.587 -3.382", "H 0.242 0.022 -3.979", "H 2.426 0.710 0.153", "H -1.845 -3.032 1.398", "H -0.554 -1.689 -0.259", "H -1.594 1.971 0.054", "H 1.443 0.123 1.948", "H -1.209 -1.706 1.905", "H -0.438 0.023 2.877"], "saddle 8": ["N 0.472 -1.021 1.400", "Si -0.945 -0.762 0.189", "N -2.310 -1.104 1.222", "N -0.996 -2.112 -0.860", "Si -1.341 1.474 -0.370", "F 0.775 -0.233 -0.991", "O 1.638 1.438 2.366", "O 0.584 -0.206 -3.630", "O 2.636 1.436 -0.190", "H 1.290 -1.430 0.935", "H 0.199 -1.644 2.167", "H -2.706 -0.363 1.796", "H -2.405 -2.002 1.696", "H -0.393 -2.188 -1.672", "H -1.862 -2.633 -0.962", "H -0.247 2.384 0.059", "H -2.601 2.002 0.234", "H -1.486 1.603 -1.846", "H 1.970 0.788 -0.538", "H 0.804 -0.130 1.832", "H 1.004 2.169 2.422", "H -0.267 0.213 -3.825", "H 0.637 -0.208 -2.642", "H 3.493 0.991 -0.270", "H 2.059 1.537 1.475"]}, "run_times": ["search by a learned potential (OrbMol-v2) plus a model of solvation (25 atoms): 727 s on 32 vCPUs (AMD EPYC).", "convergence of saddles, with the descents to their ends, by B3LYP-D4 in C-PCM water, in PySCF, 20 runs (25 atoms): 63 to 916 s each on 8 vCPUs (AMD EPYC).", "relaxation of the lowest candidates by B3LYP-D4 in C-PCM water, in PySCF, 8 runs (25 atoms): 198 to 566 s each on 8 vCPUs (AMD EPYC).", "vibrations by B3LYP-D4 in C-PCM water, in PySCF, 16 runs (25 atoms): 463 to 854 s each on 16 vCPUs (AMD EPYC, Intel Xeon).", "def2-TZVPD single points in PySCF, in four functionals in SMD water, and in ωB97M-V also in C-PCM and a vacuum, 27 runs (2 to 25 atoms): 11 to 1,542 s each on 4 vCPUs (AMD EPYC, Intel Xeon).", "search by a learned potential (OrbMol-v2) plus a model of solvation, 4 runs (11 to 14 atoms): 30 to 238 s each on 16 vCPUs (AMD EPYC).", "relaxation of the lowest candidates by B3LYP-D4 in C-PCM water, in PySCF, 9 runs (2 to 14 atoms): 12 to 117 s each on 4 vCPUs (AMD EPYC, Intel Xeon).", "vibrations by B3LYP-D4 in C-PCM water, in PySCF, 6 runs (2 to 14 atoms): 7 to 216 s each on 4 vCPUs (AMD EPYC, Intel Xeon).", "search by a learned potential (OrbMol-v2) plus a model of solvation, 2 runs (2 to 5 atoms): 11 to 16 s each on 4 vCPUs (AMD EPYC)."]}